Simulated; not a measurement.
{"material": "SrZrO₃/KNbO₃ on KNbO₃(001)", "family": "junctions of perovskite oxides", "design": {"substrate": "KNbO3", "face": "001", "first": "SrZrO3", "second": "KNbO3"}, "junction": "SrZrO₃/KNbO₃ on KNbO₃(001)", "structure": "perovskite", "substrate": "KNbO₃", "face": "(001)", "method": {"program": "dft", "version": "0.2.0 for most permittivities and relaxations of superlattices", "settings": "PAW at 520 eV. Each layer is relaxed in r²SCAN as a strained bulk crystal. Its band edges are those of a dielectric-dependent hybrid, which is PBE0 with its share of exact exchange set once to the inverse of the layer's electronic permittivity in r²SCAN. r²SCAN adds the shifts from a finer k-mesh and from spin–orbit coupling. The potentials at the atoms of an r²SCAN superlattice line up the two layers, whose middles are held while the interfaces relax, and the barriers are the mean of its two interfaces'."}, "check_against_measurements": {"summary": "The barrier for holes was compared with five measured junctions (Schafranek et al., 2011; Treske et al., 2015; Baniecki et al., 2017; Kim et al., 2019; Hoffmann et al., 2026), which are too few for a verdict. Two of the five are photoemission values that their authors think 0.3 and 0.4 eV too small, and two more junctions were left out since laboratories disagree. Its mean error was 0.58 eV in a value, more than the measured values' mean size of 0.34 eV, and 0.43 eV in a change between two junctions, which beats predicting no change (0.73 eV) only through one of the five. Two barriers calculated as 1.1 eV were measured as 0.16 and 0.30 eV, and one calculated as −0.54 eV as 0.15 eV. HSE06, which hadn't been chosen beforehand, did better on the same five, with 0.37 eV in a value and 0.16 eV in a change. The barrier for electrons did worse than predicting no change, with a mean error of 1.2 eV on six junctions, whose values were derived from valence offsets and gaps, or from tunnelling fits that their authors call underestimates (Kim et al., 2017 and 2019; Cho et al., 2021). Alloys and the gaps are unchecked.", "properties": {"barrier for holes": {"bar": "missed, with too few cases, an error in a change of 0.43 eV, against a bar of 0.35 and 0.73 for predicting no change, and an error in a value of 0.58 eV, against a bar of 0.17", "least_change_taken_as_resolved": "0.75 eV"}}, "failed": {"barrier for electrons": "an error in a change of 0.83 eV, against a bar of 0.13 and 0.27 for predicting no change"}}, "warnings": "An alloy is one small ordered cell, the interfaces are undoped, and the atoms don't vibrate. Whether a layer could be grown, or would relax its strain, separate or take another structure, is untested. Each bulk layer keeps a centre of inversion, so a ferroelectric is calculated unpolarised. The superlattice's free planes can polarise. In five junctions with a titanate, barring their moves in the plane changed the r²SCAN line-up by up to 0.05 eV. Relaxed in the DFT code's r²SCAN, eleven alloys' lattice constants lay from 0.1% below to 0.8% above the interpolated ones, so an alloy's strains can be out by that much. Two B cations in equal amounts are in rock-salt order, whose gap may be far from a random alloy's. The layers share an AO plane at one interface and a BO₂ plane at the other, and the barriers are the mean of the two. Those planes leave no charge even where the cations' valences differ, so any electron gas is left out.", "definitions": "The barrier for electrons is the second layer's conduction edge less the first's, and that for holes is the first's valence edge less the second's. Of the four methods, the last is the result, and the only one that the check against measurements speaks of. The substrate only sets the lattice in the plane. Strain is positive under tension, against a lattice that in an alloy is interpolated linearly between calculated ones.", "barriers_from_the_first_layer_into_the_second_eV": {"r²SCAN": {"electrons": -2.289, "holes": -0.062}, "HSE06": {"electrons": -2.394, "holes": -0.127}, "dielectric-dependent hybrid": {"electrons": -2.542, "holes": -0.469}, "that hybrid with spin–orbit coupling": {"electrons": -2.562, "holes": -0.453}}, "calculated_alignment": "straddling (type I)", "layers": [{"material": "SrZrO₃", "is_an_ordered_model_of_an_alloy": false, "strains_along_the_cell_vectors_in_the_plane_percent": [-2.75, -2.75], "principal_strains_in_the_plane_percent": [-2.75, -2.75], "strain_along_the_growth_percent": 2.79, "mean_bonds_A": {"Zr–O": 2.081}, "mean_B_O_B_angles_degrees": {"in the plane": 151.1, "across the plane": 173.7}, "electronic_permittivity_r2scan": 4.27, "share_of_exact_exchange": 0.234, "orbitals_of_the_edges_r2scan": {"valence": {"O 2p": 0.988, "Zr 4p": 0.011}, "conduction": {"O 2p": 0.036, "Zr 4d": 0.959}}, "gap_eV": {"r²SCAN": 4.298, "HSE06": 5.349, "dielectric-dependent hybrid": 5.945, "that hybrid with spin–orbit coupling": 5.905}, "structure_before_relaxing_A": {"symbols": ["O", "O", "O", "O", "O", "O", "O", "O", "O", "O", "O", "O", "Zr", "Zr", "Zr", "Zr", "Sr", "Sr", "Sr", "Sr"], "cell": [[5.652, 0.0, 0.0], [0.0, 5.652, 0.0], [0.0, 0.0, 8.358838]], "positions": [[1.2717, 1.5543, -0.208956], [4.0977, 1.2717, 0.208956], [1.5543, 4.3803, -0.208956], [4.3803, 4.0977, 0.208956], [0.28262, 0.0, 2.089709], [2.54338, 2.826, 2.089709], [1.5543, 1.2717, 4.388375], [4.3803, 1.5543, 3.970463], [1.2717, 4.0977, 4.388375], [4.0977, 4.3803, 3.970463], [-0.28262, 0.0, 6.269128], [3.10862, 2.826, 6.269128], [0.0, 0.0, 0.0], [2.826, 2.826, 0.0], [0.0, 0.0, 4.179419], [2.826, 2.826, 4.179419], [2.826, 0.0, 2.089709], [0.0, 2.826, 2.089709], [2.826, 0.0, 6.269128], [0.0, 2.826, 6.269128]]}, "structure_after_relaxing_A": {"symbols": ["O", "O", "O", "O", "O", "O", "O", "O", "O", "O", "O", "O", "Zr", "Zr", "Zr", "Zr", "Sr", "Sr", "Sr", "Sr"], "cell": [[5.652, 0.0, 0.0], [0.0, 5.652, 0.0], [0.0, -0.020263, 8.449337]], "positions": [[1.052119, 1.75367, 8.376766], [3.878119, 1.052067, 0.07257], [1.773881, 4.57967, 8.376766], [4.599881, 3.878067, 0.07257], [0.116228, -0.005066, 2.112334], [2.709772, 2.820934, 2.112334], [1.773881, 1.041936, 4.297239], [4.599881, 1.763801, 4.152098], [1.052119, 3.867936, 4.297239], [3.878119, 4.589801, 4.152098], [5.535772, -0.015197, 6.337003], [2.942228, 2.810803, 6.337003], [0.0, -0.0, 0.0], [2.826, 2.826, 0.0], [0.0, -0.010131, 4.224668], [2.826, 2.815869, 4.224668], [2.800912, -0.005066, 2.112334], [0.025088, 2.820934, 2.112334], [2.851088, -0.015197, 6.337003], [-0.025088, 2.810803, 6.337003]]}}, {"material": "KNbO₃", "is_an_ordered_model_of_an_alloy": false, "strains_along_the_cell_vectors_in_the_plane_percent": [0.0, 0.0], "principal_strains_in_the_plane_percent": [0.0, 0.0], "strain_along_the_growth_percent": 0.0, "mean_bonds_A": {"Nb–O": 1.998}, "mean_B_O_B_angles_degrees": {"in the plane": 180.0, "across the plane": 180.0}, "electronic_permittivity_r2scan": 5.73, "share_of_exact_exchange": 0.174, "orbitals_of_the_edges_r2scan": {"valence": {"O 2p": 1.0}, "conduction": {"Nb 4d": 1.0}}, "gap_eV": {"r²SCAN": 1.947, "HSE06": 2.828, "dielectric-dependent hybrid": 2.934, "that hybrid with spin–orbit coupling": 2.889}, "structure_before_relaxing_A": {"symbols": ["O", "O", "O", "O", "O", "O", "O", "O", "O", "O", "O", "O", "Nb", "Nb", "Nb", "Nb", "K", "K", "K", "K"], "cell": [[5.652, 0.0, 0.0], [0.0, 5.652, 0.0], [0.0, 0.0, 7.992]], "positions": [[1.2717, 1.5543, -0.199828], [4.0977, 1.2717, 0.199828], [1.5543, 4.3803, -0.199828], [4.3803, 4.0977, 0.199828], [0.28256, 0.0, 1.998], [2.54344, 2.826, 1.998], [1.2717, 1.5543, 4.195828], [4.0977, 1.2717, 3.796172], [1.5543, 4.3803, 4.195828], [4.3803, 4.0977, 3.796172], [-0.28256, 0.0, 5.994], [3.10856, 2.826, 5.994], [0.0, 0.0, 0.0], [2.826, 2.826, 0.0], [0.0, 0.0, 3.996], [2.826, 2.826, 3.996], [2.826, 0.0, 1.998], [0.0, 2.826, 1.998], [2.826, 0.0, 5.994], [0.0, 2.826, 5.994]]}, "structure_after_relaxing_A": {"symbols": ["O", "O", "O", "O", "O", "O", "O", "O", "O", "O", "O", "O", "Nb", "Nb", "Nb", "Nb", "K", "K", "K", "K"], "cell": [[5.652, 0.0, 0.0], [0.0, 5.652, 0.0], [0.0, 0.0, 7.992261]], "positions": [[1.413109, 1.412932, 7.992041], [4.239109, 1.413068, 0.00022], [1.412891, 4.238932, 7.992041], [4.238891, 4.239068, 0.00022], [-0.000508, -0.000347, 1.998065], [2.826508, 2.825653, 1.998065], [1.413109, 1.412932, 3.99635], [4.239109, 1.413068, 3.99591], [1.412891, 4.238932, 3.99635], [4.238891, 4.239068, 3.99591], [5.652508, 0.000347, 5.994196], [2.825492, 2.826347, 5.994196], [0.0, -0.0, 0.0], [2.826, 2.826, 0.0], [0.0, -0.0, 3.99613], [2.826, 2.826, 3.99613], [2.825328, -0.000307, 1.998065], [0.000672, 2.825693, 1.998065], [2.826672, 0.000307, 5.994196], [-0.000672, 2.826307, 5.994196]]}}], "superlattice": {"thicknesses_A": {"KNbO₃": 22.0, "SrZrO₃": 27.5}, "atoms_held": [1, 3, 6, 8, 11, 14, 17, 20, 23, 26, 29, 31, 34, 36, 39, 42, 45, 48, 51, 53, 56, 59, 63, 66, 70, 73, 76, 79, 82, 85, 89, 92, 95, 98, 102, 105, 108, 111, 115, 118], "structure_before_relaxing_A": {"symbols": ["O", "O", "O", "O", "O", "O", "O", "O", "O", "O", "O", "O", "O", "O", "O", "O", "O", "O", "O", "O", "O", "O", "O", "O", "O", "O", "O", "O", "O", "O", "O", "O", "O", "Nb", "Nb", "Nb", "Nb", "Nb", "Nb", "Nb", "Nb", "Nb", "Nb", "Nb", "K", "K", "K", "K", "K", "K", "K", "K", "K", "K", "K", "O", "O", "O", "O", "O", "O", "O", "O", "O", "O", "O", "O", "O", "O", "O", "O", "O", "O", "O", "O", "O", "O", "O", "O", "O", "O", "O", "O", "O", "O", "O", "O", "O", "O", "O", "O", "O", "O", "O", "Zr", "Zr", "Zr", "Zr", "Zr", "Zr", "Zr", "Zr", "Zr", "Zr", "Zr", "Zr", "Zr", "Sr", "Sr", "Sr", "Sr", "Sr", "Sr", "Sr", "Sr", "Sr", "Sr", "Sr", "Sr", "Sr"], "cell": [[5.652, 0.0, 0.0], [0.0, 5.652, 0.0], [0.0, -0.065855, 49.439063]], "positions": [[1.413109, 1.347077, 49.438843], [1.413109, 1.412932, 7.992041], [1.413109, 1.412932, 15.984302], [4.239109, 1.413068, 7.992481], [4.239109, 1.413068, 15.984742], [1.412891, 4.173077, 49.438843], [1.412891, 4.238932, 7.992041], [1.412891, 4.238932, 15.984302], [4.238891, 4.239068, 7.992481], [4.238891, 4.239068, 15.984742], [5.651492, -0.000347, 1.998065], [5.651492, -0.000347, 9.990326], [5.651492, -0.000347, 17.982587], [2.826508, 2.825653, 1.998065], [2.826508, 2.825653, 9.990326], [2.826508, 2.825653, 17.982587], [1.413109, 1.412932, 3.99635], [1.413109, 1.412932, 11.988611], [1.413109, 1.412932, 19.980872], [4.239109, 1.413068, 3.99591], [4.239109, 1.413068, 11.988171], [4.239109, 1.413068, 19.980432], [1.412891, 4.238932, 3.99635], [1.412891, 4.238932, 11.988611], [1.412891, 4.238932, 19.980872], [4.238891, 4.239068, 3.99591], [4.238891, 4.239068, 11.988171], [4.238891, 4.239068, 19.980432], [0.000508, 0.000347, 5.994196], [0.000508, 0.000347, 13.986457], [2.825492, 2.826347, 5.994196], [2.825492, 2.826347, 13.986457], [2.825492, 2.826347, 21.978718], [-0.0, -0.0, 0.0], [-0.0, -0.0, 7.992261], [-0.0, -0.0, 15.984522], [2.826, 2.826, 7.992261], [2.826, 2.826, 15.984522], [-0.0, -0.0, 3.99613], [-0.0, -0.0, 11.988391], [-0.0, -0.0, 19.980652], [2.826, 2.826, 3.99613], [2.826, 2.826, 11.988391], [2.826, 2.826, 19.980652], [2.825328, -0.000307, 1.998065], [2.825328, -0.000307, 9.990326], [2.825328, -0.000307, 17.982587], [0.000672, 2.825693, 1.998065], [0.000672, 2.825693, 9.990326], [0.000672, 2.825693, 17.982587], [2.826672, 0.000307, 5.994196], [2.826672, 0.000307, 13.986457], [5.651328, 2.826307, 5.994196], [5.651328, 2.826307, 13.986457], [5.651328, 2.826307, 21.978718], [1.052119, 1.768867, 24.018481], [1.052119, 1.748604, 32.467818], [1.052119, 1.728341, 40.917155], [3.878119, 1.047001, 24.163622], [3.878119, 1.026738, 32.612959], [3.878119, 1.006475, 41.062296], [3.878119, 1.052067, 0.07257], [1.773881, 4.594867, 24.018481], [1.773881, 4.574604, 32.467818], [1.773881, 4.554341, 40.917155], [4.599881, 3.873001, 24.163622], [4.599881, 3.852738, 32.612959], [4.599881, 3.832475, 41.062296], [4.599881, 3.878067, 0.07257], [0.116228, -0.010132, 26.203386], [0.116228, -0.030395, 34.652723], [0.116228, -0.050658, 43.10206], [2.709772, 2.815868, 26.203386], [2.709772, 2.795605, 34.652723], [2.709772, 2.775342, 43.10206], [1.773881, 1.03687, 28.388291], [1.773881, 1.016607, 36.837628], [1.773881, 0.996344, 45.286965], [4.599881, 1.758735, 28.24315], [4.599881, 1.738472, 36.692487], [4.599881, 1.718209, 45.141824], [1.052119, 3.86287, 28.388291], [1.052119, 3.842607, 36.837628], [1.052119, 3.822344, 45.286965], [3.878119, 4.584735, 28.24315], [3.878119, 4.564472, 36.692487], [3.878119, 4.544209, 45.141824], [5.535772, 0.0, 21.978718], [5.535772, -0.020263, 30.428055], [5.535772, -0.040526, 38.877392], [5.535772, -0.060789, 47.326729], [2.942228, 2.805737, 30.428055], [2.942228, 2.785474, 38.877392], [2.942228, 2.765211, 47.326729], [-0.0, -0.005066, 24.091052], [-0.0, -0.025329, 32.540389], [-0.0, -0.045592, 40.989726], [2.826, 2.820934, 24.091052], [2.826, 2.800671, 32.540389], [2.826, 2.780408, 40.989726], [2.826, 2.826, 0.0], [-0.0, -0.015197, 28.31572], [-0.0, -0.03546, 36.765057], [-0.0, -0.055723, 45.214394], [2.826, 2.810803, 28.31572], [2.826, 2.79054, 36.765057], [2.826, 2.770277, 45.214394], [2.800912, -0.010132, 26.203386], [2.800912, -0.030395, 34.652723], [2.800912, -0.050658, 43.10206], [0.025088, 2.815868, 26.203386], [0.025088, 2.795605, 34.652723], [0.025088, 2.775342, 43.10206], [2.851088, 0.0, 21.978718], [2.851088, -0.020263, 30.428055], [2.851088, -0.040526, 38.877392], [2.851088, -0.060789, 47.326729], [5.626912, 2.805737, 30.428055], [5.626912, 2.785474, 38.877392], [5.626912, 2.765211, 47.326729]]}, "structure_after_relaxing_A": {"symbols": ["O", "O", "O", "O", "O", "O", "O", "O", "O", "O", "O", "O", "O", "O", "O", "O", "O", "O", "O", "O", "O", "O", "O", "O", "O", "O", "O", "O", "O", "O", "O", "O", "O", "Nb", "Nb", "Nb", "Nb", "Nb", "Nb", "Nb", "Nb", "Nb", "Nb", "Nb", "K", "K", "K", "K", "K", "K", "K", "K", "K", "K", "K", "O", "O", "O", "O", "O", "O", "O", "O", "O", "O", "O", "O", "O", "O", "O", "O", "O", "O", "O", "O", "O", "O", "O", "O", "O", "O", "O", "O", "O", "O", "O", "O", "O", "O", "O", "O", "O", "O", "O", "Zr", "Zr", "Zr", "Zr", "Zr", "Zr", "Zr", "Zr", "Zr", "Zr", "Zr", "Zr", "Zr", "Sr", "Sr", "Sr", "Sr", "Sr", "Sr", "Sr", "Sr", "Sr", "Sr", "Sr", "Sr", "Sr"], "cell": [[5.652, 0.0, 0.0], [0.0, 5.652, 0.0], [0.0, -0.065855, 49.439063]], "positions": [[1.209078, 1.478202, 49.236969], [1.413109, 1.412932, 7.992041], [1.412601, 1.374954, 15.985525], [4.239109, 1.413068, 7.992481], [4.240251, 1.377085, 15.987933], [1.544022, 4.383649, 49.244665], [1.412891, 4.238932, 7.992041], [1.413155, 4.2036, 15.980143], [4.238891, 4.239068, 7.992481], [4.240422, 4.199429, 15.98711], [5.664811, -0.001503, 1.9503], [5.651492, -0.000347, 9.990326], [5.646556, -0.024152, 17.981165], [2.81697, 2.800958, 2.04886], [2.826508, 2.825653, 9.990326], [2.803887, 2.813871, 17.978915], [1.410913, 1.372278, 4.001891], [1.413109, 1.412932, 11.988611], [1.425516, 1.372899, 20.014757], [4.250779, 1.379321, 3.994361], [4.239109, 1.413068, 11.988171], [4.217041, 1.412633, 19.965623], [1.405159, 4.210022, 4.001457], [1.412891, 4.238932, 11.988611], [1.388363, 4.235646, 20.021706], [4.240092, 4.217135, 3.994091], [4.238891, 4.239068, 11.988171], [4.165414, 4.283762, 20.001447], [-0.001543, -0.009888, 5.989756], [0.000508, 0.000347, 13.986457], [2.82811, 2.809086, 6.007331], [2.825492, 2.826347, 13.986457], [2.837357, 2.779273, 21.931389], [-0.005036, 0.006479, -0.022672], [0.0, 0.0, 7.992261], [0.004591, 0.116032, 15.984574], [2.826, 2.826, 7.992261], [2.829266, 2.94328, 15.984873], [0.002285, 0.121965, 4.011182], [0.0, 0.0, 11.988391], [0.101887, 0.008204, 19.9906], [2.825918, 2.955101, 3.984516], [2.826, 2.826, 11.988391], [2.931223, 2.835351, 19.989615], [2.825716, 0.033471, 1.999644], [2.825328, -0.000307, 9.990326], [2.849677, 0.030154, 17.96173], [0.001157, 2.857314, 2.001165], [0.000672, 2.825693, 9.990326], [0.026224, 2.854381, 17.980295], [2.827054, 0.029038, 6.007248], [2.826672, 0.000307, 13.986457], [5.651909, 2.854591, 6.007118], [5.651328, 2.826307, 13.986457], [5.687785, 2.838578, 22.036284], [1.107087, 1.71836, 24.217072], [1.052119, 1.748604, 32.467818], [1.052287, 1.726734, 40.922333], [3.902719, 1.071293, 24.088863], [3.878119, 1.026738, 32.612959], [3.874513, 1.002198, 41.052537], [4.105765, 1.205488, -0.157977], [1.771437, 4.592226, 23.958525], [1.773881, 4.574604, 32.467818], [1.772413, 4.552693, 40.923541], [4.537302, 3.940842, 24.254036], [4.599881, 3.852738, 32.612959], [4.602601, 3.82888, 41.054069], [4.453276, 4.10594, -0.14966], [0.096096, -0.054515, 26.212339], [0.116228, -0.030395, 34.652723], [0.089713, -0.042841, 43.102826], [2.744827, 2.85148, 26.212834], [2.709772, 2.795605, 34.652723], [2.736134, 2.778282, 43.095067], [1.774983, 1.041074, 28.360328], [1.773881, 1.016607, 36.837628], [1.781194, 0.987447, 45.257363], [4.600971, 1.75922, 28.251691], [4.599881, 1.738472, 36.692487], [4.602647, 1.718992, 45.168744], [1.053775, 3.863942, 28.408984], [1.052119, 3.842607, 36.837628], [1.042574, 3.813349, 45.251808], [3.874374, 4.593868, 28.265452], [3.878119, 4.564472, 36.692487], [3.875735, 4.547334, 45.163208], [5.571747, 0.006876, 21.929317], [5.546293, -0.010486, 30.431386], [5.535772, -0.040526, 38.877392], [5.602267, -0.061281, 47.331265], [2.941015, 2.79274, 30.431502], [2.942228, 2.785474, 38.877392], [2.881772, 2.778655, 47.299847], [0.015649, -0.003394, 24.119369], [0.0, -0.025329, 32.540389], [-0.002265, -0.047201, 40.988533], [2.825897, 2.827675, 24.120119], [2.826, 2.800671, 32.540389], [2.827291, 2.778563, 40.984699], [2.82517, 2.833771, -0.045708], [0.001561, -0.014336, 28.321933], [0.0, -0.03546, 36.765057], [0.002112, -0.058329, 45.215132], [2.828962, 2.81724, 28.322046], [2.826, 2.79054, 36.765057], [2.82336, 2.76829, 45.20168], [2.81693, -0.005739, 26.175696], [2.800912, -0.030395, 34.652723], [2.805338, -0.058119, 43.098567], [0.019341, 2.834176, 26.230227], [0.025088, 2.795605, 34.652723], [0.018706, 2.766567, 43.098958], [2.896713, 0.021815, 21.99919], [2.846227, -0.011355, 30.424394], [2.851088, -0.040526, 38.877392], [2.835288, -0.06715, 47.322781], [5.625065, 2.805575, 30.434252], [5.626912, 2.785474, 38.877392], [5.639306, 2.761142, 47.322752]]}}, "run_times": ["r²SCAN relaxation of a strained layer in the DFT code, 4 runs (20 atoms): 16 to 40 s each on 16 vCPUs (AMD EPYC, Intel Xeon).", "r²SCAN bands and permittivity of a strained layer in the DFT code, 2 runs (20 atoms): 71 to 78 s each on 16 vCPUs (AMD EPYC, Intel Xeon).", "r²SCAN, HSE06, dielectric-dependent hybrid and spin–orbit levels of a strained layer in the DFT code, 2 runs (20 atoms): 92 to 118 s each on 16 vCPUs (AMD EPYC).", "r²SCAN relaxation of the superlattice (120 atoms): 317 s on 16 vCPUs (AMD EPYC)."]}